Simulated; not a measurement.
{"material": "amorphous SiO₂/largely crystalline HfO₂ with an oxide layer of Zr, at 3.6×10¹⁴ cations/cm²", "family": "thinner and thicker dipole layers between amorphous silica and largely crystalline hafnia", "design": {"dopant": "Zr", "codopant": null, "share": 50, "cations": 4}, "added_cations_1e14_per_cm2": {"Zr": 3.63}, "method": "Learned potentials made this structure. NEP89 quenched the two films, and PET-MAD relaxed them, and then, with every mass set to 25 u, melted the middle of the stack at 5000 K, held it at 3200 K for 4.5 ps, cooled it to 1400 K in 9 ps and then to 100 K, and relaxed it. r²SCAN at 500 eV (PAW, Γ point, dipole correction) then relaxed it for up to 12 steps, towards 0.12 eV/Å. Atoms tagged 0 stayed where the potentials put them, and those tagged 2 moved as one body. The undoped stacks' and crystalline oxides' values were calculated beforehand in the DFT code, with the same PAW files. A threshold shift is the vacuum step of a blank, which is the same stack with a layer of HfO₂, less this stack's. The blank's layer has as many cations as this one. What HSE06 adds to the blank is taken from a blank with eight. No cell was tested for whether bonds still join the silica to the hafnia.", "check_against_measurements": "At this dose the method failed its check. With La, Al and Y, mean shifts from the blank were 0.165 V off, where predicting no shift gives 0.166, though the three came out in the measured order. From the stack with no layer, which wasn't the check's zero, they were 0.05 V off. The measured values were interpolated or scaled from other doses, and the other elements and quantities are unchecked at this one. No measured shift was compared for Zr.", "limits": "There is no silicon channel, gate metal or fixed charge, and the layer was put at the interface by hand. The potentials have no explicit long-range electrostatics. PET-MAD's energies favour large dipoles more than r²SCAN's do, so it probably exaggerates differences between layers. The slab's free faces can set its gap. The melt's height is fixed by an assumed volume for each oxide, which the added thickness mostly repeats.", "note": "This is one small glass. Its step scatters from glass to glass by 0.6 to 1.2 V, depending on the layer, so only the mean of many is a prediction. A state's shares are as the DFT code divides it among the atoms, and another division would give other shares.", "zero_of_the_shifts": "The blank only adds HfO₂ to HfO₂, which should shift nothing, yet its vacuum step lies 0.21 ± 0.05 V from that of the stack with no layer, for an unknown cause. So the zero of these shifts is unsure by about that much, and those from the blank were mostly more negative than the measured ones. This layer's mean shift is negative from the blank and positive from the stack with no layer, so the calculation doesn't show which way it moves a threshold.", "threshold_shift_of_all_cells_V": {"mean": -0.005, "standard_error": 0.066, "cells": 126, "mean_from_the_stack_with_no_layer": 0.207}, "left_out_of_the_mean_because": "the gap was under 0.2 eV", "r2SCAN": {"vacuum_step_hafnia_less_silica_eV": -3.905, "slab_gap_eV": 0.033, "highest_filled_state_shares": {"Si": 0.04, "O": 0.96, "Hf": 0.0, "Zr": 0.0}, "lowest_empty_state_shares": {"Si": 0.0, "O": 0.38, "Hf": 0.57, "Zr": 0.05}, "threshold_shift_V": 2.084, "largest_force_left_eV_per_angstrom": 0.117, "dopants": {"Zr": {"effective_coordination_number": 4.74, "oxygen_bond_angstrom": 2.052, "share_of_its_oxygens_on_Si": 0.56, "share_of_its_oxygens_on_Hf": 0.56}}, "Si_O_Si_bridges": 39, "oxygens_on_one_Si": 18, "O_O_bonds": 0}, "structure_from_the_learned_potentials": {"cell_angstrom": [10.5, 10.5, 28.0], "elements": "Si Si Si O O O O O Si O O O O O O O O O Si O Si O O O Si O O O O O Si O Si O O Si Si O Si Si Si O O O Si O O O Si O O Si O Si Si O O O O O O O O Si O O O Si Si O Si Si Hf O O Hf Hf O Hf O O O O O O Hf O Hf O Hf Hf O O Hf Hf O O O O Hf O O Hf O O O O Hf Hf Hf O Hf O O O O O Hf O O O O O Hf O Hf Hf O Hf O O O Hf O Hf O O O O O Hf O O O O O Zr O O Zr Zr O Zr O O O", "tags": "101000110010010110110100101010110101100011110110011011010001100101011000122122212221121222221212122211121121112211112121112121221111222221211121111111111111", "positions_angstrom": [[4.447, 8.443, 11.743], [5.356, 6.507, 6.11], [5.552, 1.585, 9.432], [4.18, 5.397, 5.949], [1.628, 4.806, 5.878], [1.114, 8.47, 8.044], [4.791, 2.558, 10.506], [8.584, 0.439, 16.501], [8.049, 5.33, 6.322], [6.78, 2.412, 8.775], [2.796, 3.737, 14.84], [6.089, 2.103, 6.258], [2.906, 4.525, 8.173], [3.795, 1.634, 14.085], [0.042, 10.028, 6.246], [9.006, 5.814, 12.309], [7.791, 8.606, 12.455], [6.75, 5.894, 5.517], [3.283, 5.51, 9.383], [5.124, 9.708, 12.587], [1.043, 8.726, 6.452], [5.076, 8.133, 10.255], [2.514, 9.02, 5.893], [9.442, 9.755, 8.578], [1.514, 4.413, 11.708], [4.476, 9.098, 7.796], [2.882, 8.85, 11.766], [7.927, 3.803, 6.83], [1.067, 0.132, 12.822], [8.487, 1.21, 7.027], [9.182, 4.585, 11.259], [2.064, 2.973, 12.302], [0.017, 8.71, 9.202], [1.283, 5.294, 13.046], [3.513, 2.834, 6.236], [3.261, 3.006, 13.396], [10.124, 0.625, 13.42], [0.571, 7.324, 5.792], [4.574, 1.642, 6.61], [4.758, 7.742, 8.63], [4.764, 6.996, 14.385], [0.189, 4.149, 10.908], [6.221, 0.3, 10.154], [6.541, 4.278, 11.712], [0.358, 5.767, 6.231], [2.362, 5.32, 10.687], [0.73, 9.439, 10.442], [5.62, 6.753, 7.693], [9.351, 6.058, 8.756], [4.729, 5.135, 10.068], [8.663, 5.016, 9.791], [4.083, 9.208, 6.216], [4.685, 7.171, 12.781], [5.054, 4.006, 11.177], [9.804, 0.37, 7.45], [9.762, 7.353, 9.642], [4.896, 7.964, 5.491], [0.142, 5.61, 7.851], [4.504, 1.344, 8.214], [8.71, 3.224, 11.997], [3.24, 6.65, 14.969], [0.369, 1.413, 8.154], [4.37, 0.25, 5.792], [8.185, 9.961, 15.221], [9.456, 5.36, 5.495], [0.492, 8.083, 12.612], [3.315, 7.041, 8.797], [1.323, 9.271, 11.914], [7.245, 3.129, 12.636], [8.207, 6.273, 7.642], [3.06, 4.377, 6.55], [7.349, 2.369, 7.239], [6.567, 7.539, 16.835], [9.961, 5.166, 22.453], [6.464, 7.973, 22.508], [8.074, 10.316, 18.387], [1.214, 9.124, 22.077], [9.963, 10.416, 22.454], [8.211, 3.873, 22.082], [4.292, 4.005, 12.653], [1.213, 7.654, 20.687], [1.211, 5.129, 20.495], [2.961, 5.166, 22.448], [9.557, 9.839, 14.341], [3.096, 9.46, 15.33], [2.963, 1.29, 20.978], [1.4, 1.52, 16.847], [8.214, 9.123, 22.082], [6.459, 2.723, 22.509], [6.462, 1.287, 20.984], [1.212, 3.874, 22.076], [8.21, 2.402, 20.695], [5.143, 3.898, 16.842], [2.963, 6.54, 20.978], [8.487, 4.807, 18.444], [4.721, 10.379, 20.496], [4.573, 0.987, 16.535], [2.963, 7.976, 22.504], [4.718, 5.13, 20.497], [4.713, 3.874, 22.079], [8.151, 3.34, 17.004], [2.887, 3.891, 17.934], [1.371, 0.06, 18.321], [8.213, 7.653, 20.692], [6.496, 5.962, 18.722], [9.952, 6.265, 18.648], [8.212, 5.126, 20.498], [2.84, 8.047, 16.664], [9.885, 7.495, 16.866], [4.742, 0.095, 18.369], [4.715, 7.654, 20.69], [9.96, 1.288, 20.981], [8.476, 8.403, 18.038], [7.287, 3.508, 14.214], [5.353, 8.334, 15.168], [4.598, 6.968, 17.251], [8.212, 10.377, 20.499], [4.535, 5.278, 18.349], [6.462, 5.164, 22.456], [10.14, 3.663, 18.594], [0.76, 8.969, 17.174], [1.384, 6.507, 16.878], [1.211, 10.379, 20.494], [10.017, 2.368, 16.486], [9.966, 7.975, 22.505], [4.732, 10.349, 14.557], [4.716, 9.124, 22.079], [1.21, 2.403, 20.687], [1.206, 4.967, 18.324], [0.533, 4.125, 16.255], [6.173, 9.299, 17.726], [8.113, 8.341, 15.582], [6.464, 6.537, 20.982], [4.713, 2.404, 20.689], [9.962, 6.538, 20.98], [6.463, 10.414, 22.457], [2.964, 10.416, 22.447], [3.14, 9.278, 18.222], [2.96, 2.726, 22.502], [6.503, 1.068, 18.889], [6.804, 4.376, 15.81], [3.033, 1.231, 18.847], [9.963, 2.725, 22.506], [9.945, 0.782, 18.725], [2.849, 6.224, 18.947], [6.479, 1.742, 12.551], [1.409, 5.493, 14.942], [6.816, 0.009, 14.6], [5.921, 6.006, 15.002], [9.231, 7.533, 13.207], [7.139, 10.458, 11.9], [9.008, 0.67, 12.273], [3.256, 2.518, 16.471], [10.202, 6.743, 14.994], [8.041, 5.926, 16.719], [10.154, 1.822, 14.569]]}, "structure_after_r2SCAN": {"cell_angstrom": [10.5, 10.5, 28.0], "elements": "Si Si Si O O O O O Si O O O O O O O O O Si O Si O O O Si O O O O O Si O Si O O Si Si O Si Si Si O O O Si O O O Si O O Si O Si Si O O O O O O O O Si O O O Si Si O Si Si Hf O O Hf Hf O Hf O O O O O O Hf O Hf O Hf Hf O O Hf Hf O O O O Hf O O Hf O O O O Hf Hf Hf O Hf O O O O O Hf O O O O O Hf O Hf Hf O Hf O O O Hf O Hf O O O O O Hf O O O O O Zr O O Zr Zr O Zr O O O", "tags": "101000110010010110110100101010110101100011110110011011010001100101011000122122212221121222221212122211121121112211112121112121221111222221211121111111111111", "positions_angstrom": [[4.57, 8.327, 11.657], [5.356, 6.507, 6.11], [5.574, 1.54, 9.394], [4.18, 5.397, 5.949], [1.628, 4.806, 5.878], [1.114, 8.47, 8.044], [4.826, 2.471, 10.519], [8.745, 0.229, 16.328], [8.049, 5.33, 6.322], [6.78, 2.412, 8.775], [2.844, 3.561, 14.685], [6.089, 2.103, 6.258], [2.906, 4.525, 8.173], [3.941, 1.532, 13.976], [0.042, 10.028, 6.246], [9.149, 5.587, 12.224], [7.931, 8.463, 12.298], [6.75, 5.894, 5.517], [3.326, 5.496, 9.358], [5.279, 9.576, 12.466], [1.043, 8.726, 6.452], [5.212, 8.063, 10.194], [2.514, 9.02, 5.893], [9.442, 9.755, 8.578], [1.587, 4.218, 11.538], [4.476, 9.098, 7.796], [3.014, 8.729, 11.685], [7.927, 3.803, 6.83], [1.224, -0.025, 12.775], [8.487, 1.21, 7.027], [9.298, 4.4, 11.113], [2.217, 2.8, 12.113], [0.017, 8.71, 9.202], [1.265, 5.014, 12.914], [3.513, 2.834, 6.236], [3.371, 2.879, 13.243], [10.25, 0.456, 13.271], [0.571, 7.324, 5.792], [4.574, 1.642, 6.61], [4.758, 7.742, 8.63], [4.907, 6.807, 14.225], [0.287, 3.942, 10.706], [6.25, 0.213, 10.036], [6.63, 4.134, 11.622], [0.358, 5.767, 6.231], [2.421, 5.274, 10.671], [0.782, 9.381, 10.439], [5.62, 6.753, 7.693], [9.351, 6.058, 8.756], [4.779, 5.089, 10.027], [8.704, 4.947, 9.733], [4.083, 9.208, 6.216], [4.842, 7.026, 12.634], [5.125, 3.943, 11.107], [9.804, 0.37, 7.45], [9.756, 7.346, 9.668], [4.896, 7.964, 5.491], [0.142, 5.61, 7.851], [4.504, 1.344, 8.214], [8.801, 3.021, 11.787], [3.379, 6.446, 14.773], [0.369, 1.413, 8.154], [4.37, 0.25, 5.792], [8.318, 9.762, 15.046], [9.456, 5.36, 5.495], [0.673, 7.896, 12.533], [3.315, 7.041, 8.797], [1.457, 9.128, 11.85], [7.357, 2.94, 12.458], [8.207, 6.273, 7.642], [3.06, 4.377, 6.55], [7.349, 2.369, 7.239], [6.715, 7.312, 16.644], [10.127, 4.916, 22.235], [6.63, 7.723, 22.29], [8.227, 10.084, 18.185], [1.38, 8.874, 21.859], [10.129, 10.166, 22.236], [8.378, 3.623, 21.864], [4.388, 3.959, 12.606], [1.379, 7.404, 20.469], [1.377, 4.879, 20.277], [3.127, 4.916, 22.231], [9.682, 9.657, 14.17], [3.229, 9.288, 15.119], [3.129, 1.04, 20.761], [1.552, 1.329, 16.65], [8.381, 8.873, 21.864], [6.626, 2.473, 22.291], [6.628, 1.037, 20.766], [1.378, 3.624, 21.859], [8.376, 2.152, 20.477], [5.288, 3.681, 16.614], [3.129, 6.29, 20.761], [8.651, 4.589, 18.233], [4.887, 10.129, 20.278], [4.745, 0.767, 16.338], [3.13, 7.726, 22.286], [4.884, 4.88, 20.279], [4.879, 3.624, 21.861], [8.291, 3.122, 16.817], [3.03, 3.683, 17.692], [1.533, -0.144, 18.09], [8.379, 7.403, 20.475], [6.65, 5.726, 18.509], [10.116, 6.04, 18.445], [8.378, 4.876, 20.281], [2.984, 7.852, 16.432], [10.044, 7.294, 16.676], [4.909, -0.124, 18.156], [4.881, 7.404, 20.473], [10.126, 1.038, 20.764], [8.639, 8.181, 17.853], [7.469, 3.323, 14.035], [5.456, 8.153, 15.026], [4.739, 6.746, 17.066], [8.378, 10.127, 20.281], [4.675, 5.049, 18.125], [6.628, 4.914, 22.238], [10.296, 3.434, 18.425], [0.928, 8.772, 16.957], [1.536, 6.316, 16.688], [1.377, 10.129, 20.277], [10.15, 2.162, 16.324], [10.132, 7.725, 22.287], [4.885, 10.199, 14.392], [4.882, 8.874, 21.862], [1.376, 2.153, 20.47], [1.357, 4.739, 18.107], [0.606, 3.965, 16.097], [6.336, 9.068, 17.555], [8.23, 8.149, 15.4], [6.63, 6.287, 20.765], [4.879, 2.154, 20.471], [10.128, 6.288, 20.762], [6.629, 10.164, 22.24], [3.13, 10.166, 22.229], [3.315, 9.071, 17.989], [3.127, 2.476, 22.285], [6.664, 0.851, 18.682], [6.967, 4.17, 15.615], [3.202, 1.008, 18.642], [10.129, 2.475, 22.288], [10.113, 0.564, 18.523], [3.002, 5.984, 18.743], [6.604, 1.543, 12.433], [1.507, 5.306, 14.761], [6.942, -0.169, 14.482], [6.079, 5.832, 14.84], [9.367, 7.353, 13.014], [7.294, 10.305, 11.68], [9.158, 0.505, 12.107], [3.431, 2.307, 16.233], [10.319, 6.569, 14.818], [8.199, 5.713, 16.51], [10.262, 1.658, 14.412]]}, "run_times": ["melt and quench of 2 cells with the learned potential PET-MAD, 64 runs (156 atoms): 1,876 to 5,556 s each on 4 vCPUs (AMD EPYC, Intel Xeon).", "r²SCAN relaxation, 128 runs (156 atoms): 100 to 693 s each on 16 vCPUs (AMD EPYC, Intel Xeon).", "HSE06 single point, 4 runs (156 atoms): 367 to 879 s each on 16 vCPUs (AMD EPYC, Intel Xeon)."]}